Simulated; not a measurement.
{"formula": "RbK2TbV2O8", "space_group": "P-3m1", "property": "elastic stiffness", "method": {"name": "r²SCAN, from the stresses under strains of about 1% with the atoms relaxed, at 0 K", "program": "our DFT code", "known_error": "In our tests of r²SCAN on semiconductors and insulators without moments, the bulk modulus was typically 6% from the measured one (167 crystals), and the shear modulus 4%, mostly too high (57)."}, "notes": ["The constants are the independent ones, in Voigt's notation, with x along a and y in the plane of a and b.", "The first three moduli are a polycrystal's, as Hill's means of Reuss's and Voigt's bounds, and they give the sound speeds and the Debye temperature. The hydrostatic bulk modulus is a single crystal's, in the limit of zero pressure. The minimum conductivity is Cahill's estimate of what vibrations alone would carry in the same solid fully disordered, at high temperature, and isn't the crystal's.", "An elastically stable crystal can still have unstable vibrations.", "With 4f held in the core, any softening from those electrons' order or their response to a strain is left out. In our tests on 19 such crystals of trivalent lanthanides, eight of them elements, the bulk modulus was typically 4% from the measured one.", "The remaining notes are on the crystal's structure and ground state.", "Tb is calculated as trivalent, with its 4f electrons held in the core, so their moment and levels are left out. Its PAW file is pslibrary's, regenerated with an added f projector that was set by agreement with VASP.", "Tb's filled 4f level can really lie above the anions' bands, and narrow the gap greatly.", "The gap in r²SCAN is usually too narrow, unless a real 4f level lies inside it."], "structure": {"cell": {"a": 5.954, "c": 7.637}, "sites": [["Rb", "1a", 0, 0, 0], ["K", "2d", "1/3", "2/3", 0.3112], ["Tb", "1b", 0, 0, 0.5], ["V", "2d", "1/3", "2/3", 0.7561], ["O", "2d", "1/3", "2/3", 0.9719], ["O", "6i", 0.176, 0.824, 0.6759]], "relaxed_in": "r²SCAN", "starting_structure": "a measured one from the Crystallography Open Database"}, "values": {"bulk_modulus_GPa": 50.7, "shear_modulus_GPa": 29.6, "young_modulus_GPa": 74.3, "poisson_ratio": 0.26, "elastically_stable": true, "elastic_constants_GPa": {"C11": 115, "C12": 33.4, "C13": 23.6, "C33": 75.8, "C44": 21.4, "C14": -7.6}, "density_g_per_cm3": 3.91, "hydrostatic_bulk_modulus_GPa": 49.4, "bulk_modulus_bounds_GPa": [49.4, 52.0], "shear_modulus_bounds_GPa": [27.3, 31.8], "universal_anisotropy_index": 0.88, "bulk_over_shear_modulus": 1.71, "young_moduli_along_x_y_z_GPa": [97.5, 97.5, 68.3], "linear_compressibilities_along_x_y_z_per_TPa": [5.14, 5.14, 9.99], "longitudinal_sound_speed_km_per_s": 4.8, "transverse_sound_speed_km_per_s": 2.75, "mean_sound_speed_km_per_s": 3.05, "debye_temperature_K": 355, "minimum_lattice_thermal_conductivity_W_per_m_K": 0.88}, "ground_state": {"method": "r²SCAN", "program": "our DFT code", "energy_above_hull_meV_per_atom": 0, "magnetic_order_without_4f_moments": "none"}, "run_times": {"this_property": ["Our DFT code, r²SCAN relaxation in a fixed cell for the elastic constants, 5 runs (14 atoms, 100 k-points): from 6 s (3 steps) to 24 s (6 steps) on 16 vCPUs (AMD EPYC), summing to 86 s."]}}